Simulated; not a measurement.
{"material": "amorphous Si₇₄C₂₀N₆ at 2.515 g/cm³", "nominal_atomic_percent": {"C": 20.0, "N": 6.0, "Si": 74.0}, "how_its_cells_were_made": "Learned potentials (NEPs) cooled 6 melts of about 100 atoms (starting temperature 3000 to 3400 K) at 7 to 470 K/ps, at the stated density. Of several coolings of each, the amorphous one of lowest energy was annealed by the learned potential PET-MAD. The amorphous ones were 6 from the NEP fitted to PBEsol. VASP, in r²SCAN+rVV10 without spin, then relaxed each glass's atoms at 0 K. Springs hindered gas molecules from forming while it was hot. The density is an input. So fast a quench leaves far more dangling bonds than a real film has, and the composition may really crystallise or unmix.", "cell": "Number 5 of 6. One cell's values scatter about the glass's.", "atoms_in_the_cell": {"C": 20, "N": 6, "Si": 74}, "structure": {"method": "A learned potential's quench, last relaxed in r²SCAN+rVV10 by our DFT code.", "cubic_cell_side_angstrom": 11.663, "positions_angstrom": {"C": [[6.85, 1.57, 3.35], [8.74, 3.53, 5.01], [1.63, 3.49, 10.5], [11.49, 10.12, 1.26], [5.17, 10.71, 3.77], [3.72, 8.15, 0.23], [0.49, 0.92, 0.3], [8.33, 2.82, 7.94], [10.79, 1.75, 9.5], [9.5, 0.91, 1.75], [10.6, 3.61, 0.23], [8.19, 1.88, 10.99], [6.71, 11.29, 1.12], [8.12, 10.56, 3.87], [6.37, 0.54, 6.38], [6.14, 4.66, 6.34], [9.21, 0.59, 5.93], [6.6, 5.11, 3.44], [8.27, 11.53, 8.65], [8.53, 8.45, 1.38]], "N": [[6.87, 9.65, 10.5], [9.82, 10.91, 10.85], [8.54, 3.62, 2.1], [10.99, 11.23, 3.97], [5.65, 2.42, 0.69], [5.69, 0.6, 10.13]], "Si": [[1.21, 10.81, 11.66], [7.59, 3.32, 3.51], [1.59, 6.94, 3.48], [7.85, 8.74, 3.19], [7.85, 6.47, 4.15], [1.1, 1.25, 2.06], [7.0, 9.49, 0.55], [3.39, 10.16, 8.85], [0.58, 5.37, 4.98], [11.62, 2.21, 6.56], [4.23, 0.72, 9.16], [1.3, 4.89, 9.21], [1.95, 3.48, 2.24], [7.83, 8.44, 9.63], [7.91, 4.04, 6.59], [5.51, 8.85, 3.51], [9.31, 0.64, 9.94], [10.23, 3.05, 8.23], [3.13, 9.8, 1.12], [10.56, 11.55, 0.62], [6.55, 6.51, 6.73], [6.61, 0.06, 4.56], [5.25, 1.82, 2.29], [6.14, 10.48, 7.18], [10.47, 8.58, 0.94], [4.06, 9.65, 6.66], [2.42, 2.3, 9.22], [4.01, 8.14, 9.94], [7.94, 3.36, 9.77], [5.13, 4.03, 0.2], [6.54, 1.16, 11.52], [1.83, 7.16, 9.33], [4.84, 1.5, 6.97], [11.53, 4.58, 1.62], [9.64, 10.79, 4.98], [2.75, 4.35, 0.17], [11.54, 8.61, 8.7], [2.31, 6.83, 0.03], [0.56, 0.98, 8.49], [0.43, 6.85, 1.4], [10.71, 1.17, 3.19], [5.1, 3.78, 7.65], [5.27, 7.93, 1.33], [9.99, 9.15, 10.41], [4.92, 7.82, 5.56], [8.32, 9.77, 7.76], [7.93, 0.22, 2.42], [2.8, 4.02, 7.58], [9.57, 4.88, 10.79], [6.09, 6.87, 9.12], [9.12, 6.35, 6.9], [4.95, 11.23, 1.97], [8.04, 1.02, 7.21], [1.13, 10.48, 9.25], [9.16, 2.53, 0.87], [0.53, 10.66, 2.9], [1.7, 3.32, 5.68], [5.21, 4.73, 4.65], [5.94, 4.54, 9.72], [9.88, 2.05, 5.12], [10.1, 8.76, 6.61], [3.88, 3.05, 3.64], [0.1, 2.46, 10.96], [6.22, 5.71, 1.61], [6.63, 10.97, 9.4], [10.65, 5.32, 8.71], [3.2, 1.47, 5.23], [8.37, 6.52, 0.88], [1.98, 6.16, 6.74], [9.78, 5.13, 4.89], [9.42, 5.13, 2.43], [2.24, 9.27, 3.36], [3.51, 10.78, 4.68], [3.43, 6.23, 4.85]]}}, "density": {"method": "It's an input.", "g_per_cm3": 2.51}, "pressure": {"method": "The static pressure at that density, in r²SCAN+rVV10 by our DFT code.", "known_error": "It was within 1.5 GPa of VASP's in 19 films. It depends on the quench, and isn't a prediction of a deposited film's stress.", "gpa": -2.5}, "thermal_conductivity": {"method": "Calculated by the harmonic theory of Allen and Feldman, in r²SCAN+rVV10 without spin, by our plane-wave PAW DFT code. That relaxed the cell's atoms again at its volume, to 0.003 eV/Å, and found its force constants by perturbation theory, at 500 eV and the k-point (¼, ¼, ¼). They were interpolated to 4×4×4 wavevectors. The long-ranged forces of the Born charges are left out in this cell, where the filled and empty levels at that k-point, which may be a defect's, lie within 0.5 eV, and the levels there are smeared by 0.05 eV. A mode's diffusivity sums its couplings to the others by the heat flux, and we gave that sum's delta function a Gaussian's standard deviation of 1.3 meV, which is four spacings of the lower half of the modes. The modes have Bose–Einstein statistics, and the structure is frozen at every temperature. Anharmonicity, the long free paths of sound waves, any electrons' heat and a film's interfaces are left out.", "known_error": "It failed its check, and can read far too low. For 17 films of silicon nitride, silicon and carbon at room temperature, it gave a median 0.7 of the measured value, and 0.4 to 1.0 for eight in ten. It told them apart no better than one constant does. Hydrogenated silicon came out at a third of the measured value, and a bulk diamond-like carbon at under a tenth. Three carbon films read 0.8 to 1.5 at room temperature, and 0.4 to 0.9 at 100 K.", "cautions": ["Some of these results are doubtful; see the notes after them."], "at_300_k_w_per_m_k": 0.777, "along_x_y_and_z_at_300_k_w_per_m_k": [0.742, 0.763, 0.825], "by_temperature_w_per_m_k": {"100 K": 0.401, "150 K": 0.57, "200 K": 0.673, "250 K": 0.736, "300 K": 0.777, "400 K": 0.823, "500 K": 0.847, "600 K": 0.861}, "notes_on_the_results": {"cautions": ["In this cell, halving or doubling the Gaussian changes the value at 100 K by 14%."]}}, "run_times": ["r²SCAN+rVV10 relaxation, perturbation theory and Allen–Feldman sums in our DFT code (100 atoms): 602 s on 16 vCPUs (AMD EPYC)."]}